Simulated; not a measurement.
{"formula": "CuGa3As2Te2", "space_group": "P-4m2", "property": "point defect", "of": {"defect": "Cr on Cu's site"}, "method": {"name": "r²SCAN+rVV10 supercell at one k-point, searched from several starting structures in PBEsol, corrected for its size, and set against HSE06's band edges", "program": "VASP 6.6.1, with our DFT code for the band edges and the permittivity, and pydefect 0.10.1 for the correction", "known_error": "Twenty-nine levels of Ti to Cu, nearly all in tetrahedral semiconductors, were 0.2 eV from measured ones on average, but both in gaps of over 3.5 eV were 0.8 too high; formation energies were 0.5 eV off for Schottky and Frenkel pairs, nearly all in halides, and a like calculation of neutral oxygen vacancies was 0.8 eV off."}, "notes": ["Where Cr has a partly filled d or f shell, its levels are less sure, since r²SCAN misplaces such a shell.", "Only the nearest neighbours are listed, so longer bonds may be left out.", "The remaining notes are on the crystal's structure and ground state.", "r²SCAN+rVV10 puts Cu's and Ag's filled d levels too high, so such a compound's gap is typically 0.6 to 1.1 eV too narrow, and can close.", "With spin–orbit coupling a gap in r²SCAN+rVV10 is usually too narrow, so it needn't be nearer the real one than the gap without."], "caution": "Some of these results are doubtful; see the notes after them.", "values": {"host_band_gap_eV": 0.93, "stable_charges": [0], "transition_levels": [], "formation_energy_with_fermi_level_at_valence_band_top_eV": {"0": 1.17}, "formation_energy_with_fermi_level_in_mid_gap_eV": 1.17, "growth_for_these_energies": {"favours_the_defect": "most", "chemical_potentials_from_elements_at_0_K_eV": {"Cr": -0.5, "Cu": -0.02}, "in_equilibrium_with": ["the phases into which the crystal would decompose, in its place", "solid CuGaTe₂ from the Materials Project", "solid Cu₃Ga from the Materials Project", "solid GaTe from the Materials Project", "solid CuGaCr₄Te₈ (structure by analogy)"]}, "unpaired_electrons": {"0": 5}}, "structure": {"cell": {"a": 4.098, "c": 11.733}, "sites": [["Cu", "1a", 0, 0, 0], ["Ga", "1d", 0, 0, 0.5], ["Ga", "2f", 0.5, 0.5, 0.2653], ["As", "2g", 0, 0.5, 0.3822], ["Te", "2g", 0, 0.5, 0.8742]], "relaxed_in": "r²SCAN+rVV10", "starting_structure": "a calculated one, made by putting other elements into a structure from the Materials Project or the Crystallography Open Database and relaxing it with the learned potential PET-OMat"}, "ground_state": {"method": "r²SCAN+rVV10", "program": "our DFT code", "energy_above_hull_meV_per_atom": 16, "magnetic_order": "none"}, "notes_on_the_results": {"notes": ["Charges from +3 to −1 were calculated, in a supercell of 64 atoms whose images lie 11.6 Å apart. There, at one mean-value k-point, away from Γ, VASP relaxed 28 defect structures with PBEsol, and then, with r²SCAN+rVV10, the best at each charge that the defect held. A relaxation stops, often at its first step in the second functional, once it is predicted to gain under 4 meV more in the first or 8 meV in the second, and that gain is counted. One that runs out of steps may have up to 50 meV left. The size correction (after Kumagai and Oba) uses a static permittivity of 12.3 to 12.5 by axis, from our DFT code's perturbation theory with r²SCAN. That functional gives this crystal a direct gap of only 0.42 eV, so the permittivity is a rough one, from a coarse k-mesh that avoids the points of high symmetry.", "Aligned by the mean electrostatic potential, HSE06's valence-band top lies 0.34 eV below r²SCAN+rVV10's, and its conduction-band bottom 0.20 eV above r²SCAN+rVV10's, whose gap is 0.40 eV with the supercell's settings. These values leave out spin–orbit coupling, which narrows the ground state's gap by 0.12 eV. Unless it is said below, a deep level stays put while those edges move, so its depth changes by that edge's shift.", "The defect is neutral at every Fermi level, with no level in the gap.", "At a charge of 0, with five unpaired electrons and 90% of the atoms' spin on one Cr, it has 4 Te at 2.64 Å, where Cu had 4 Te at 2.53 Å.", "These energies put the crystal 16 meV per atom above its competing phases of other formulas, which is within the functional's error, so it is taken as level with them, which narrows the chemical potentials' range or fixes them.", "These further numbers aren't settled. A state at a charge of +1 isn't counted, since a carrier is too loosely held for this method to be trusted on its energy. If it is counted, then by r²SCAN+rVV10's own states, at +3, +2, +1, 0 and −1, (+1/0) lies 0.14 eV above the valence-band top. A carrier in a wide orbital is counted from its band edge there, and moves with it from r²SCAN to HSE06. The energy of so spread a hole depends on the cell. At its one k-point, the perfect crystal's highest filled level lies 0.13 eV below the valence-band top.", "These numbers aren't settled, and are only for information. With the Fermi level at the valence-band top, the formation energy came out at 3.75 eV at a charge of +3 and 4.68 eV at −1."]}, "run_times": {"this_property": ["Our DFT code, r²SCAN single point, 2 runs (8 atoms): 11 s (50 k-points) and 14 s (196 k-points) on 4 vCPUs (AMD EPYC).", "Our DFT code, r²SCAN single point with band energies, 3 runs (8 atoms): from 11 s (147 k-points, bands at 4 k-points) to 30 s (128 k-points, bands at 85 k-points) on 4 vCPUs (AMD EPYC), summing to 54 s.", "Our DFT code, HSE06 single point with band energies (8 atoms, 147 k-points, bands at 3 k-points): 2.0 min on 16 vCPUs (AMD EPYC).", "Our DFT code, HSE06 single point (8 atoms, 147 k-points): 60 s on 16 vCPUs (AMD EPYC).", "Our DFT code, r²SCAN DFPT permittivity and Born charges with their ground state (8 atoms, 50 k-points): 6.3 min on 4 vCPUs (AMD EPYC).", "Our DFT code, r²SCAN DFPT Γ-point phonons with their ground state (8 atoms, 50 k-points): 22 min on 4 vCPUs (AMD EPYC).", "pydefect, finite-size charge corrections, 29 runs: 2 to 3 s each on 4 vCPUs, summing to 62 s.", "Its runs, timed or not, include those on the perfect crystal, and any on an element, but not those behind its hull of competing phases."]}}